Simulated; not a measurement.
{"formula": "CuPt3O6", "space_group": "Cmmm", "property": "optical response and colour of a metal", "method": {"name": "r²SCAN+U (U = 3 eV on Cu)", "program": "dft", "known_error": "In our tests on 21 metals, its reflectance near 633 nm missed the measured one by 4 percentage points in the median, but by 19 to 28 in copper, TiN and AuAl₂, and in an earlier test by 38 in VN."}, "notes": ["The spectrum is that of independent particles, without local fields or spin–orbit coupling. The free electrons' damping isn't calculated, but taken as 0.1 eV. The transitions between bands are smeared by 0.1 eV, and their lifetimes, which would smooth peaks and dips, are left out.", "A reflectance is a flat surface's at normal incidence, and the colour is that of its mirror reflection in daylight. They and ε are means over polarisations. The film is free-standing and has that mean ε, and the sunlight is AM1.5G. The sphere is far smaller than the wavelength, and a value for a range is a mean over photon energy. The dip is the lowest clear local minimum from 390 to 750 nm, and its place is only rough.", "These are the figures of the magnetic order that is given, and can change much with that order. The plasma energy and colour can be far off if the moments are false.", "The lowest plasmon is taken as the first energy at which ε₁ rises through zero with an ε₂ under 2, or under 5 if that zero is sharp. The strongest peak of energy loss can lie far higher.", "The remaining notes are on the crystal's structure and ground state.", "r²SCAN+U can choose the wrong magnetic order, or give one to a crystal that really has none."], "caution": "The crystal's structure or ground state is in some doubt; see the notes after the results.", "structure": {"cell": {"a": 7.158, "b": 9.975, "c": 3.132}, "sites": [["Cu", "2a", 0, 0, 0], ["Pt", "2b", 0.5, 0, 0], ["Pt", "4f", 0.25, 0.25, 0.5], ["O", "4j", 0, 0.1471, 0.5], ["O", "8p", 0.2072, 0.3715, 0]], "relaxed_in": "r²SCAN+U (U = 3 eV on Cu)", "starting_structure": "a calculated one from the Open Quantum Materials Database"}, "values": {"unscreened_plasma_energy_of_free_electrons_eV": 1.88, "least_unscreened_plasma_energy_over_polarisations_eV": 0.94, "polarisation_of_plasmon_and_onset": "along c", "lowest_plasmon_eV": 0.81, "interband_onset_eV": null, "width_of_clear_window_above_plasmon_eV": 0.14, "reflectance_percent": {"450 nm": 35, "550 nm": 31, "633 nm": 38, "650 nm": 38}, "permittivity_at_633_nm": {"ε1": 12, "ε2": 8.7}, "dip_in_reflectance": {"wavelength_nm": 520, "reflectance_percent": 30}, "interband_ε2": {"0.5 eV": 0.11, "0.75 eV": 0.29, "1 eV": 0.96, "1.25 eV": 1.9, "1.5 eV": 3.0, "2 eV": 8.6, "3 eV": 8.5, "5 eV": 6.7}, "colour_CIELAB": {"L*": 64, "a*": 8, "b*": -2, "C*": 8}, "sunlight_absorbed_by_an_opaque_piece_percent": 68, "daylight_through_a_10_nm_film_percent": 47, "width_of_hyperbolic_range_eV": 0.41, "absorption_of_a_small_sphere_in_water_um2_per_um3": {"400 to 700 nm": 8.2, "700 to 1350 nm": 1.8}, "mean_interband_ε2_from_800_to_2500_nm": 1.3}, "ground_state": {"method": "r²SCAN+U", "program": "dft", "energy_above_hull_meV_per_atom": 0, "magnetic_order": "ferromagnetic", "kind_of_order_is_decided_in_this_method": false}, "notes_on_the_results": {"notes": ["The free electrons' plasma energy is 1.88 eV (1.2 along a, 0.9 along b and 2.9 along c). The plasmon is given for light polarised along c, where the crystal conducts best. With the transitions between bands, the lowest plasmon lies at 0.81 eV, where that polarisation's ε₁ rises through zero and ε₂, with the free electrons' part, is 2.2. With such a loss a zero counts only if its width is under a fifth of its energy, and this one's width is 0.12 eV, which depends on the assumed damping. By axis, the lowest plasmons are: none under 8 eV (a zero at 0.36 eV is too damped) along a, none under 8 eV (a zero at 0.28 eV is too damped) along b and 0.81 eV along c.", "Up to 8 eV, the mean ε₂ of the transitions between bands has local peaks of 8.3 at 2.0 eV, 12 at 3.3 eV and 5.8 at 6.0 eV. For light polarised along c, the ε₂ of the transitions between bands is already over 1 at 0.3 eV, the lowest energy that is looked at, so no onset is given. But it falls under 1 higher up. Counting only energies below 5 eV, it stays there longest from 0.32 eV, and that stretch ends at 0.95 eV. It stays under 1 from the plasmon up to 0.95 eV, which is a clear window of 0.14 eV.", "At 633 nm, depending on the polarisation, it reflects 35% along a, 37% along b and 42% along c, a contrast of 6 points by the unrounded values.", "Between 0.5 and 5 eV, a small sphere of it in water absorbs with its most prominent peak at 0.73 eV, where its cross-section for each volume is 9.9 μm² per μm³ and ε is −3.1 + 2.6i for the polarisation that absorbs most. By 5 eV that cross-section has risen further, to 48. The sphere's plasmon needs ε₁ near −3.5 and a small ε₂.", "From 0.33 eV to 0.74 eV the crystal is hyperbolic: ε₁ is negative for one polarisation and positive for another, and in both larger in size than ε₂. The loss matters least at 0.47 eV, where ε is 3.9 + 1.2i along a, 7.0 + 0.93i along b and −26 + 8.0i along c. Its lower end is set by the positive ε₁, and just beyond it ε is 2.2 + 2.8i along b. Its upper end is set by the negative ε₁, and just beyond it ε is −2.2 + 2.5i along c.", "The remaining notes are on the crystal's structure and ground state.", "The magnetic order is undecided, since the lowest states are too close to rank with confidence.", "The crystal comes out as a metal with its U, which suits insulators: a U favours moments, and an order of charges or orbitals that would open a gap can be missed."]}, "run_times": {"this_property": ["r²SCAN+U single point with independent-particle optics (10 atoms, 768 k-points, 192-point k-mesh for the optics, 108 bands, k·p interpolation between the k-points, spin-polarised): 49 s on 16 vCPUs (Intel Xeon)."]}}